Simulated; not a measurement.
{"formula": "MgTeO3", "space_group": "Pnma", "property": "refractive index and optical absorption", "method": {"name": "r²SCAN by independent particles, moved to HSE06's gap, without excitons, local fields, phonons or spin–orbit coupling", "program": "dft", "known_error": "In our tests on 54 crystals with direct gaps over 1.2 eV, it missed the refractive index measured below the gap by 3% on average, while Abbe numbers were about a quarter too high, and absorption near the edge was often only half the measured."}, "notes": ["Local fields, which are strong in a molecule or a molecular ion, would lower the index most along its bonds, and can halve the birefringence. If p, d or f levels of Te form a band edge, spin–orbit coupling mixes them, which can brighten a weak or forbidden transition, though not one that parity forbids, and can shrink the spread between polarisations.", "Coordinates of k are in the reciprocal axes of the conventional cell.", "The remaining notes are on the crystal's structure and ground state.", "The gap in r²SCAN is typically 20 to 30% too narrow, by our tests."], "caution": "The crystal's structure or ground state is in some doubt; see the notes after the results.", "values": {"refractive_index_at_long_wavelengths": 2.08, "electronic_permittivity": 4.34, "refractive_index_at_589_nm": 2.14, "refractive_index_at_589_nm_by_polarisation": {"along a": 2.02, "along b": 2.21, "along c": 2.18}, "birefringence_at_long_wavelengths": 0.167, "birefringence_at_589_nm": 0.186, "abbe_number": 27, "onset_of_direct_absorption_at_1_per_μm_eV": 4.77, "onset_above_band_gap_eV": 0.11, "onset_of_direct_absorption_at_10_per_μm_eV": 4.92, "direct_absorption_at_589_nm_per_μm": 0, "efficiency_of_an_ideal_solar_cell_0.5_μm_thick_by_direct_absorption_percent": 0.0}, "structure": {"cell": {"a": 5.999, "b": 7.641, "c": 5.292}, "sites": [["Mg", "4a", 0, 0, 0], ["Te", "4c", 0.009, 0.25, 0.4871], ["O", "4c", 0.4477, 0.25, 0.6604], ["O", "8d", 0.1814, 0.5672, 0.6413]], "relaxed_in": "r²SCAN", "starting_structure": "a guess, made by putting other elements into another crystal's structure, and relaxing or resizing it with learned potentials"}, "ground_state": {"method": "r²SCAN", "program": "dft", "energy_above_hull_meV_per_atom": 62, "magnetic_order": "none"}, "notes_on_the_results": {"notes": ["Every transition is moved up by 0.76 eV, which makes the least direct gap 4.77 eV, as in HSE06. The band gap in HSE06 is 4.66 eV, and without phonons nothing is absorbed between the two.", "The transition across r²SCAN's least direct gap, at a point near k = (0.01, 0.34, 0.25), is weak: its Kane energy 2|p|²/m is 0.56 eV, as a mean over polarisations (0.00 along a, 1.5 along b and 0.22 along c). The first transition at that point whose mean Kane energy is 1 eV or more lies 0.75 eV higher.", "Some polarisation reaches 1 per μm at 4.77 eV, and at 4.88 eV all of them do, a spread of 0.12 eV. By axis, it is first reached at 4.88 eV along a, 4.77 eV along b and 4.79 eV along c.", "Up to 12 eV, the mean ε₂, smoothed, has a peak of 6.5 at 7.8 eV.", "The onsets share the error of HSE06's gap. In our tests on crystals other than halides to which it gave 4 to 6 eV, HSE06 missed 14 measured band gaps by 0.4 eV on average, nearly always too narrow, and 28 edges of absorption by as much, either way.", "The remaining notes are on the crystal's structure and ground state.", "Only estimates put some other structures of this formula higher, so one may still be lower. They rest partly on a stored DFT result in the DFT code's r²SCAN+rVV10, shifted by a fit to the scale of the DFT code's r²SCAN, and partly on a structure that a learned potential relaxed, and DFT didn't."]}, "run_times": {"this_property": ["HSE06 single point with band energies (20 atoms, 24 k-points, bands at 8 k-points): 32 s on 16 vCPUs (AMD EPYC).", "r²SCAN single point with independent-particle optics, 2 runs (20 atoms, 72 k-points): 19 s (1 k-point for the optics, 33 empty bands) and 7.2 min (55 empty bands) on 4 vCPUs (AMD EPYC).", "Together these used 38 vCPU-minutes."]}}